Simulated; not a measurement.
{"formula": "LaPd3Ge2", "space_group": "C2/m", "property": "relaxed structure and formation energy", "method": {"name": "r²SCAN", "program": "dft", "known_error": "On alloys and other crystals with few anions or none in our tests, it missed measured formation enthalpies by 0.05 eV per atom and volumes by 1.5% on average. Its competing phases and elements may have used any of our builds. Put on one zero, their energies agreed within 0.13 meV per atom in nine of ten, but about one magnetic run in fifty ended in another state."}, "notes": ["A learned potential took the relaxation's first steps, and DFT finished it. No distortion of lower symmetry was looked for, except any that an order of spins or orbitals brings, so the crystal may be unstable against one.", "The hull is built from a list of measured and predicted phases of these elements, in the same method. Most of those were relaxed by a learned potential and then loosely by DFT, which in a few left the potential's cell as it was.", "In our tests the cohesive energies of 22 transition metals missed by 0.4 eV per atom on average, and a compound carries its elements' errors in proportion.", "The states at the Fermi level are averaged over about 0.1 eV.", "A label such as La1 counts that element's sites, in the structure's order.", "The formation energy is relative to double hcp La, fcc Pd (ferromagnetic in r²SCAN, unlike the real metal; the moments lower that metal by about 10 meV per Pd atom) and diamond Ge.", "Our list of phases has no other structure of this formula, so none was compared."], "values": {"formation_energy_eV_per_atom": -0.835, "energy_above_hull_meV_per_atom": 0, "cohesive_energy_eV_per_atom": 4.83, "band_gap_eV": 0.0, "states_at_fermi_level_per_eV_per_atom": 0.44, "unenhanced_sommerfeld_coefficient_mJ_per_K2_per_mol_of_atoms": 1.04, "density_g_per_cm3": 9.01, "volume_Å3_per_atom": 18.53, "magnetic_order": "none", "dimensions_of_bonding": 3, "is_polar": false, "nearest_neighbours_Å": {"Pd–Ge": 2.44, "La–Ge": 3.16, "La–Pd": 3.19}, "neighbours": {"La1": "6 Pd (4 at 3.19 and 2 at 3.23 Å) and 6 Ge (2 at 3.20 and 4 at 3.26 Å)", "La2": "6 Ge (2 at 3.16, 2 at 3.19 and 2 at 3.26 Å) and 11 Pd at 3.25 to 3.69 Å", "Pd1": "4 Ge (2 at 2.51 and 2 at 2.67 Å), 4 Pd at 2.90 Å and 4 La at 3.42 Å", "Pd2 and Pd3": "4 Ge at 2.44 to 2.64 Å, 5 Pd at 2.80 to 3.04 Å and 3 La at 3.23 to 3.58 Å", "Pd4": "4 Ge (1 at 2.51, 1 at 2.58 and 2 at 2.62 Å), 3 Pd (1 at 2.80 and 2 at 3.07 Å) and 5 La (2 at 3.33, 1 at 3.69 and 2 at 3.75 Å)", "Pd5": "4 Ge (1 at 2.47, 2 at 2.61 and 1 at 2.79 Å), 5 Pd (1 at 2.80, 2 at 2.92 and 2 at 3.04 Å) and 3 La (2 at 3.19 and 1 at 3.49 Å)", "Ge1": "6 Pd at 2.51 to 2.62 Å and 3 La (1 at 3.20 and 2 at 3.26 Å)", "Ge2": "7 Pd at 2.44 to 2.64 Å, 1 Ge at 3.05 Å and 2 La at 3.19 Å", "Ge3": "5 Pd at 2.51 to 2.79 Å, 1 Ge at 3.05 Å and 4 La (2 at 3.16 and 2 at 3.26 Å)"}, "lowest_mixture_of_other_formulas": [{"formula": "LaPd2Ge2", "space_group": "I4/mmm", "share_of_atoms": 0.5, "formation_energy_eV_per_atom": -0.886, "structure_is_from": "the Materials Project"}, {"formula": "LaPd5Ge3", "space_group": "Pnma", "share_of_atoms": 0.3, "formation_energy_eV_per_atom": -0.737, "structure_is_by_analogy": true}, {"formula": "LaPd4Ge", "space_group": "Cmmm", "share_of_atoms": 0.2, "formation_energy_eV_per_atom": -0.785, "structure_is_by_analogy": true}], "energy_above_that_mixture_meV_per_atom": -14}, "structure": {"cell": {"a": 16.79, "b": 4.132, "c": 10.138, "beta": 108.45}, "sites": [["La", "2a", 0, 0, 0], ["La", "4i", 0.1542, 0, 0.6963], ["Pd", "2d", 0, 0.5, 0.5], ["Pd", "4i", 0.0445, 0, 0.3345], ["Pd", "4i", 0.2189, 0, 0.3924], ["Pd", "4i", 0.3212, 0, 0.0359], ["Pd", "4i", 0.3731, 0, 0.7994], ["Ge", "4i", 0.2001, 0, 0.1307], ["Ge", "4i", 0.3628, 0, 0.5507], ["Ge", "4i", 0.4661, 0, 0.2247]], "relaxed_in": "r²SCAN", "before_relaxation": {"source": "a calculated one from the Alexandria database", "space_group": "C2/m", "cell": {"a": 16.91, "b": 4.154, "c": 10.18, "beta": 108.46}, "sites": [["La", "2a", 0, 0, 0], ["La", "4i", 0.1549, 0, 0.6971], ["Pd", "2d", 0, 0.5, 0.5], ["Pd", "4i", 0.0436, 0, 0.3345], ["Pd", "4i", 0.2183, 0, 0.3925], ["Pd", "4i", 0.321, 0, 0.036], ["Pd", "4i", 0.375, 0, 0.8003], ["Ge", "4i", 0.1995, 0, 0.1308], ["Ge", "4i", 0.3629, 0, 0.5491], ["Ge", "4i", 0.4649, 0, 0.2234]]}}, "notes_on_the_results": {"notes": ["The relaxed crystal is itself among the listed phases, one from Alexandria.", "No lower state came from starting with parallel or opposed spins."]}, "run_times": {"relaxation_and_ground_state": ["The learned potential PET-MAD, first guess at the structure, which DFT may not use (18 atoms): 10 s on 4 vCPUs (Intel Xeon).", "r²SCAN single point (18 atoms, 36 k-points, spin-polarised): 30 s on 4 vCPUs (AMD EPYC).", "r²SCAN single point, 13 runs: from 9 s (18 atoms, 144 k-points, light settings) to 62 s (36 atoms, 72 k-points, spin-polarised, light settings) on 16 vCPUs, summing to 4.8 min.", "r²SCAN relaxation (18 atoms, 120 k-points, 5 steps): 25 s on 16 vCPUs (Intel Xeon).", "r²SCAN single point with band energies (18 atoms, 144 k-points, bands at 225 k-points): 41 s on 16 vCPUs (AMD EPYC).", "Together these used 98 vCPU-minutes."]}}